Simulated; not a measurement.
{"material": "amorphous SiO₂/largely crystalline HfO₂ with an oxide layer of Ta, at 10.9×10¹⁴ cations/cm²", "family": "thinner and thicker dipole layers between amorphous silica and largely crystalline hafnia", "design": {"dopant": "Ta", "codopant": null, "share": 50, "cations": 12}, "added_cations_1e14_per_cm2": {"Ta": 10.88}, "method": "Learned potentials made this structure. NEP89 quenched the two films, and PET-MAD relaxed them, and then, with every mass set to 25 u, melted the middle of the stack at 5000 K, held it at 3200 K for 4.5 ps, cooled it to 1400 K in 9 ps and then to 100 K, and relaxed it. r²SCAN at 500 eV (PAW, Γ point, dipole correction) then relaxed it for up to 12 steps, towards 0.12 eV/Å. Atoms tagged 0 stayed where the potentials put them, and those tagged 2 moved as one body. The undoped stacks' and crystalline oxides' values were calculated beforehand in the DFT code, with the same PAW files. A threshold shift is the vacuum step of a blank, which is the same stack with a layer of HfO₂, less this stack's. The blank's layer has as many cations as this one. What HSE06 adds to the blank is taken from a blank with eight. No cell was tested for whether bonds still join the silica to the hafnia.", "check_against_measurements": "At this dose the method failed its check. With La, Al and Y, mean shifts from the blank were 0.37 V off, where predicting no shift gives 0.29, though the three came out in the measured order. From the stack with no layer, which wasn't the check's zero, they were 0.20 V off. The measured values were interpolated or scaled from other doses, and the other elements and quantities are unchecked at this one. Measured with Ta alone, in other stacks: about +0.1 V from a cap of unknown dose (Sato et al., VLSI Symposium 2008).", "limits": "There is no silicon channel, gate metal or fixed charge, and the layer was put at the interface by hand. The potentials have no explicit long-range electrostatics. PET-MAD's energies favour large dipoles more than r²SCAN's do, so it probably exaggerates differences between layers. The slab's free faces can set its gap. The melt's height is fixed by an assumed volume for each oxide, which the added thickness mostly repeats.", "note": "This is one small glass. Its step scatters from glass to glass by 0.6 to 1.2 V, depending on the layer, so only the mean of many is a prediction. A state's shares are as the DFT code divides it among the atoms, and another division would give other shares.", "zero_of_the_shifts": "The blank only adds HfO₂ to HfO₂, which should shift nothing, yet its vacuum step lies 0.41 ± 0.05 V from that of the stack with no layer, for an unknown cause. So the zero of these shifts is unsure by about that much, and those from the blank were mostly more negative than the measured ones. This layer's mean shift is negative from the blank and positive from the stack with no layer, so the calculation doesn't show which way it moves a threshold.", "threshold_shift_of_all_cells_V": {"mean": -0.365, "standard_error": 0.061, "cells": 128, "mean_from_the_stack_with_no_layer": 0.045}, "r2SCAN": {"vacuum_step_hafnia_less_silica_eV": -1.238, "slab_gap_eV": 3.48, "highest_filled_state_shares": {"Si": 0.0, "O": 0.96, "Hf": 0.02, "Ta": 0.02}, "lowest_empty_state_shares": {"Si": 0.0, "O": 0.33, "Hf": 0.01, "Ta": 0.65}, "threshold_shift_V": -0.838, "largest_force_left_eV_per_angstrom": 0.089, "dopants": {"Ta": {"effective_coordination_number": 5.35, "oxygen_bond_angstrom": 1.953, "share_of_its_oxygens_on_Si": 0.26, "share_of_its_oxygens_on_Hf": 0.33}}, "Si_O_Si_bridges": 43, "oxygens_on_one_Si": 10, "O_O_bonds": 0}, "structure_from_the_learned_potentials": {"cell_angstrom": [10.5, 10.5, 31.0], "elements": "Si Si Si O O Si O Si O O O O O Si O Si O Si O O O Si O O Si O O O O O Si Si Si O Si Si O Si O O O O Si O Si O O O O O Si Si O O O Si Si O O O Si O O Si O O O O O O O O Hf O O O Hf O O O O O O O O O O O Hf Hf O O O O Hf O Hf Hf Hf Hf Hf O O O O Hf O Hf O Hf Hf O O O O Hf O O Hf O Hf Hf Hf O O Hf Hf O Hf Hf O O O O Hf O O O O O O O O O Ta O O O O O Ta O O Ta O O O O O O O O Ta Ta O O O O O O Ta Ta Ta O Ta Ta O O O O O O Ta O Ta O", "tags": "100000100111101010100010000011111100110000011010001111111110111101101000122212212212222111111221112121211212122211211122211221112212212111221221111111111111111111111111111111111111111111", "positions_angstrom": [[3.466, 6.342, 11.821], [4.351, 6.326, 8.698], [2.448, 8.462, 7.849], [2.838, 4.144, 6.009], [7.627, 9.33, 5.152], [5.653, 1.527, 7.599], [5.06, 0.824, 8.931], [7.677, 0.293, 5.846], [6.146, 0.677, 6.279], [10.301, 4.246, 12.769], [8.626, 7.186, 12.301], [3.803, 6.348, 10.235], [3.493, 7.823, 12.472], [7.079, 5.138, 5.952], [8.127, 9.635, 11.177], [1.261, 4.443, 6.259], [2.344, 3.78, 10.009], [0.442, 7.311, 6.2], [3.868, 9.596, 10.691], [1.574, 8.473, 6.466], [0.241, 3.421, 5.458], [9.214, 2.897, 5.774], [8.102, 4.46, 11.879], [8.537, 1.519, 5.115], [8.112, 7.9, 5.782], [5.745, 7.101, 8.54], [7.882, 7.853, 7.403], [10.353, 6.924, 7.651], [10.194, 3.548, 10.205], [10.489, 0.184, 11.751], [0.307, 7.296, 9.191], [9.064, 0.511, 11.062], [5.262, 5.153, 13.975], [0.668, 5.909, 9.922], [7.291, 6.694, 8.392], [4.309, 4.074, 6.688], [4.668, 10.348, 12.972], [8.522, 8.022, 10.934], [3.362, 9.729, 8.197], [4.557, 2.524, 7.0], [8.149, 4.062, 5.39], [8.451, 0.153, 7.264], [8.473, 1.536, 8.132], [9.897, 8.199, 10.138], [3.707, 0.135, 9.486], [7.405, 5.312, 7.544], [1.536, 8.322, 9.147], [3.285, 7.091, 7.764], [7.002, 2.208, 8.202], [9.685, 7.836, 5.347], [3.542, 9.422, 12.267], [9.331, 3.456, 11.586], [7.785, 6.948, 9.908], [1.742, 4.485, 14.595], [8.735, 1.958, 11.824], [0.609, 10.316, 13.207], [2.807, 2.561, 10.991], [9.09, 1.013, 9.528], [0.598, 0.981, 14.375], [4.376, 4.826, 8.122], [1.456, 4.293, 13.028], [4.622, 5.523, 12.555], [1.906, 2.865, 12.344], [0.924, 4.376, 9.484], [0.984, 4.418, 7.879], [2.634, 1.255, 10.021], [10.37, 10.029, 20.241], [9.368, 2.627, 7.372], [5.258, 3.549, 13.976], [7.318, 6.586, 5.217], [1.026, 5.926, 5.621], [5.529, 4.662, 5.762], [1.262, 10.01, 21.796], [3.824, 6.38, 24.062], [6.312, 1.134, 25.821], [3.824, 9.88, 24.064], [6.665, 2.875, 21.82], [6.354, 6.381, 23.865], [1.107, 6.376, 23.886], [5.222, 4.564, 22.232], [6.311, 4.632, 25.819], [3.512, 1.127, 25.882], [5.229, 1.099, 22.214], [8.751, 8.128, 25.885], [1.066, 4.627, 25.842], [6.312, 8.137, 25.815], [9.081, 2.874, 24.07], [10.093, 2.74, 20.341], [6.498, 9.833, 21.673], [4.045, 8.001, 20.106], [8.065, 6.466, 20.228], [10.471, 4.64, 22.142], [0.147, 9.599, 16.503], [6.353, 9.888, 23.861], [2.363, 6.378, 25.465], [7.878, 9.692, 20.027], [1.408, 6.396, 21.785], [9.182, 4.618, 20.29], [10.199, 1.125, 24.365], [8.783, 1.114, 19.744], [7.604, 9.879, 25.449], [2.519, 1.076, 22.116], [1.108, 9.879, 23.884], [5.086, 4.468, 18.457], [5.162, 6.32, 20.428], [2.363, 2.876, 25.465], [5.222, 2.826, 20.38], [10.196, 4.625, 24.367], [7.732, 8.181, 22.052], [7.604, 6.378, 25.452], [2.363, 9.878, 25.466], [9.081, 9.876, 24.068], [10.454, 8.116, 22.157], [10.481, 8.134, 18.721], [6.356, 2.877, 23.862], [1.145, 2.84, 21.746], [2.512, 4.722, 22.065], [7.602, 3.07, 19.72], [7.604, 2.875, 25.451], [3.511, 8.128, 25.881], [4.942, 4.63, 24.346], [3.913, 4.578, 20.626], [6.643, 6.416, 21.771], [1.108, 2.872, 23.883], [3.827, 2.879, 24.066], [9.136, 8.16, 20.524], [3.847, 1.166, 20.607], [5.172, 0.086, 16.372], [4.942, 8.132, 24.343], [4.944, 1.13, 24.345], [5.216, 8.136, 22.141], [1.067, 8.129, 25.842], [8.75, 4.625, 25.883], [2.688, 2.893, 20.342], [10.197, 8.128, 24.367], [7.773, 4.566, 21.84], [0.027, 1.126, 22.309], [8.714, 7.602, 17.043], [1.068, 1.129, 25.842], [8.754, 1.124, 25.884], [2.385, 8.304, 18.507], [9.081, 6.377, 24.073], [3.51, 4.629, 25.88], [4.493, 1.519, 18.512], [4.996, 5.987, 17.214], [0.16, 6.223, 20.162], [9.288, 6.87, 14.759], [10.196, 9.163, 13.878], [4.288, 2.365, 11.664], [6.854, 5.752, 16.819], [8.51, 5.593, 13.431], [2.946, 5.979, 17.213], [0.433, 6.128, 16.753], [9.299, 8.623, 15.536], [0.508, 3.0, 16.482], [2.456, 8.239, 21.503], [2.135, 9.961, 12.852], [4.624, 5.81, 15.299], [9.046, 4.781, 18.222], [4.939, 9.859, 20.271], [3.229, 3.218, 16.759], [2.713, 6.215, 19.978], [8.774, 5.709, 16.644], [0.052, 1.253, 16.198], [10.226, 0.857, 18.175], [1.332, 4.59, 18.448], [7.723, 9.625, 15.543], [6.538, 1.291, 14.225], [4.934, 7.535, 18.165], [2.116, 0.547, 17.107], [0.992, 9.79, 18.527], [4.858, 1.743, 13.423], [1.306, 6.57, 18.474], [5.917, 2.565, 16.596], [6.068, 2.702, 18.489], [3.743, 1.36, 16.67], [2.251, 10.489, 19.833], [7.326, 1.167, 18.151], [2.081, 5.563, 12.224], [7.714, 1.166, 21.553], [8.766, 4.551, 15.088], [3.569, 1.56, 14.742], [6.915, 0.828, 16.011], [8.764, 1.522, 15.914], [1.809, 4.434, 16.578], [6.749, 5.811, 13.863]]}, "structure_after_r2SCAN": {"cell_angstrom": [10.5, 10.5, 31.0], "elements": "Si Si Si O O Si O Si O O O O O Si O Si O Si O O O Si O O Si O O O O O Si Si Si O Si Si O Si O O O O Si O Si O O O O O Si Si O O O Si Si O O O Si O O Si O O O O O O O O Hf O O O Hf O O O O O O O O O O O Hf Hf O O O O Hf O Hf Hf Hf Hf Hf O O O O Hf O Hf O Hf Hf O O O O Hf O O Hf O Hf Hf Hf O O Hf Hf O Hf Hf O O O O Hf O O O O O O O O O Ta O O O O O Ta O O Ta O O O O O O O O Ta Ta O O O O O O Ta Ta Ta O Ta Ta O O O O O O Ta O Ta O", "tags": "100000100111101010100010000011111100110000011010001111111110111101101000122212212212222111111221112121211212122211211122211221112212212111221221111111111111111111111111111111111111111111", "positions_angstrom": [[3.557, 6.23, 11.816], [4.351, 6.326, 8.698], [2.448, 8.462, 7.849], [2.838, 4.144, 6.009], [7.627, 9.33, 5.152], [5.653, 1.527, 7.599], [5.101, 0.795, 8.926], [7.677, 0.293, 5.846], [6.146, 0.677, 6.279], [10.423, 4.137, 12.727], [8.627, 7.154, 12.295], [3.815, 6.305, 10.227], [3.757, 7.686, 12.484], [7.079, 5.138, 5.952], [8.18, 9.602, 11.168], [1.261, 4.443, 6.259], [2.468, 3.719, 9.96], [0.442, 7.311, 6.2], [4.016, 9.452, 10.607], [1.574, 8.473, 6.466], [0.241, 3.421, 5.458], [9.214, 2.897, 5.774], [8.26, 4.369, 11.715], [8.537, 1.519, 5.115], [8.112, 7.9, 5.782], [5.745, 7.101, 8.54], [7.882, 7.853, 7.403], [10.353, 6.924, 7.651], [10.358, 3.417, 10.18], [10.616, 0.064, 11.604], [0.342, 7.237, 9.193], [9.155, 0.44, 11.029], [5.418, 4.973, 13.848], [0.72, 5.848, 9.923], [7.291, 6.694, 8.392], [4.309, 4.074, 6.688], [4.857, 10.205, 12.858], [8.54, 7.986, 10.929], [3.362, 9.729, 8.197], [4.557, 2.524, 7.0], [8.149, 4.062, 5.39], [8.451, 0.153, 7.264], [8.473, 1.536, 8.132], [9.928, 8.109, 10.158], [3.776, 0.07, 9.49], [7.405, 5.312, 7.544], [1.55, 8.289, 9.152], [3.285, 7.091, 7.764], [7.002, 2.208, 8.202], [9.685, 7.836, 5.347], [3.734, 9.27, 12.187], [9.488, 3.338, 11.546], [7.782, 6.933, 9.906], [1.907, 4.338, 14.55], [8.891, 1.859, 11.855], [0.766, 10.12, 13.024], [2.938, 2.502, 10.954], [9.093, 1.004, 9.52], [0.766, 0.756, 14.208], [4.376, 4.826, 8.122], [1.572, 4.224, 12.997], [4.645, 5.261, 12.47], [2.06, 2.822, 12.302], [1.03, 4.322, 9.474], [0.984, 4.418, 7.879], [2.696, 1.157, 10.062], [10.598, 9.72, 20.046], [9.368, 2.627, 7.372], [5.562, 3.379, 13.856], [7.318, 6.586, 5.217], [1.026, 5.926, 5.621], [5.529, 4.662, 5.762], [1.504, 9.706, 21.593], [4.088, 6.068, 23.852], [6.576, 0.822, 25.611], [4.089, 9.567, 23.854], [6.91, 2.567, 21.613], [6.618, 6.068, 23.654], [1.371, 6.064, 23.676], [5.48, 4.247, 22.021], [6.575, 4.319, 25.609], [3.776, 0.814, 25.672], [5.484, 0.797, 22.008], [9.016, 7.816, 25.675], [1.33, 4.314, 25.632], [6.576, 7.824, 25.604], [9.345, 2.561, 23.86], [10.325, 2.427, 20.137], [6.749, 9.535, 21.465], [4.298, 7.693, 19.952], [8.301, 6.155, 20.027], [10.729, 4.339, 21.909], [0.339, 9.325, 16.295], [6.618, 9.575, 23.65], [2.627, 6.065, 25.255], [8.108, 9.391, 19.82], [1.65, 6.091, 21.587], [9.435, 4.306, 20.075], [10.463, 0.813, 24.155], [8.996, 0.811, 19.537], [7.868, 9.566, 25.239], [2.772, 0.764, 21.921], [1.372, 9.566, 23.674], [5.3, 4.17, 18.273], [5.403, 5.997, 20.229], [2.627, 2.564, 25.255], [5.456, 2.512, 20.177], [10.46, 4.313, 24.157], [7.97, 7.874, 21.844], [7.868, 6.066, 25.242], [2.627, 9.565, 25.256], [9.345, 9.564, 23.858], [10.699, 7.813, 21.959], [10.672, 7.867, 18.494], [6.62, 2.564, 23.652], [1.39, 2.526, 21.535], [2.763, 4.415, 21.874], [7.838, 2.751, 19.513], [7.868, 2.562, 25.241], [3.776, 7.815, 25.671], [5.207, 4.318, 24.136], [4.142, 4.269, 20.43], [6.896, 6.09, 21.56], [1.372, 2.559, 23.673], [4.091, 2.566, 23.856], [9.368, 7.852, 20.334], [4.087, 0.854, 20.41], [5.363, -0.2, 16.151], [5.206, 7.819, 24.133], [5.208, 0.817, 24.135], [5.458, 7.82, 21.919], [1.331, 7.816, 25.632], [9.014, 4.312, 25.673], [2.923, 2.586, 20.14], [10.461, 7.815, 24.157], [8.034, 4.246, 21.626], [0.272, 0.818, 22.095], [8.872, 7.351, 16.816], [1.332, 0.817, 25.632], [9.018, 0.812, 25.674], [2.584, 8.034, 18.31], [9.346, 6.065, 23.863], [3.774, 4.317, 25.67], [4.706, 1.21, 18.314], [5.202, 5.732, 17.077], [0.366, 5.988, 19.979], [9.634, 6.572, 14.588], [10.378, 8.929, 13.649], [4.439, 2.279, 11.569], [7.044, 5.514, 16.688], [8.604, 5.472, 13.285], [3.151, 5.676, 17.132], [0.628, 5.866, 16.645], [9.521, 8.359, 15.317], [0.694, 2.731, 16.331], [2.695, 7.947, 21.314], [2.292, 9.78, 12.682], [4.768, 5.585, 15.184], [9.227, 4.48, 18.009], [5.175, 9.56, 20.08], [3.422, 2.919, 16.658], [2.936, 5.927, 19.811], [8.967, 5.458, 16.465], [0.232, 0.997, 16.028], [10.408, 0.554, 17.983], [1.486, 4.303, 18.348], [7.935, 9.36, 15.302], [6.777, 1.069, 14.046], [5.14, 7.292, 18.004], [2.3, 0.271, 16.911], [1.212, 9.51, 18.338], [5.096, 1.597, 13.283], [1.507, 6.325, 18.312], [6.101, 2.269, 16.404], [6.274, 2.409, 18.292], [3.949, 1.063, 16.49], [2.47, 10.211, 19.634], [7.507, 0.848, 17.935], [2.128, 5.543, 12.222], [7.958, 0.856, 21.358], [8.765, 4.347, 14.9], [3.792, 1.415, 14.577], [7.128, 0.539, 15.82], [8.952, 1.298, 15.747], [2.018, 4.14, 16.513], [6.838, 5.75, 13.694]]}, "run_times": ["melt and quench of 2 cells with the learned potential PET-MAD, 64 runs (186 atoms): 2,757 to 5,511 s each on 4 vCPUs (AMD EPYC, Intel Xeon).", "r²SCAN relaxation, 128 runs (186 atoms): 140 to 1,916 s each on 16 vCPUs (AMD EPYC, Intel Xeon).", "HSE06 single point, 4 runs (186 atoms): 699 to 1,373 s each on 16 vCPUs (AMD EPYC, Intel Xeon)."]}